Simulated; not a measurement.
{"formula": "Cs2LiTlCl6", "space_group": "Fm-3m", "property": "refractive index and optical absorption", "method": {"name": "r²SCAN+rVV10 by independent particles, moved to HSE06's gap, without excitons, local fields, phonons or spin–orbit coupling", "program": "dft", "known_error": "In our tests on 54 crystals with direct gaps over 1.2 eV, it missed the refractive index measured below the gap by 3% on average, while Abbe numbers were about a quarter too high, and absorption near the edge was often only half the measured."}, "notes": ["If p, d or f levels of Tl form a band edge, spin–orbit coupling mixes them, which can brighten a weak or forbidden transition, though not one that parity forbids.", "The onsets share the error of HSE06's gap. In our tests on 150 semiconductors to which it gave 1 to 4 eV, HSE06 missed the measured gap by 0.3 eV on average, and was up to about 1 eV too narrow in ionic ones.", "The remaining notes are on the crystal's structure and ground state.", "The gap of a halide in r²SCAN+rVV10 is typically 25 to 35% too narrow, by our tests."], "values": {"refractive_index_at_long_wavelengths": 1.83, "electronic_permittivity": 3.35, "refractive_index_at_589_nm": 1.89, "abbe_number": 17, "onset_of_direct_absorption_at_1_per_μm_eV": 3.17, "onset_above_band_gap_eV": 0.29, "onset_of_direct_absorption_at_10_per_μm_eV": 3.79, "direct_absorption_at_589_nm_per_μm": 0, "efficiency_of_an_ideal_solar_cell_0.5_μm_thick_by_direct_absorption_percent": 2.7}, "structure": {"cell": {"a": 10.329}, "sites": [["Cs", "8c", 0.25, 0.25, 0.25], ["Li", "4a", 0, 0, 0], ["Tl", "4b", 0.5, 0.5, 0.5], ["Cl", "24e", 0.2488, 0, 0]], "relaxed_in": "r²SCAN+rVV10", "starting_structure": "a calculated one from the Materials Project"}, "ground_state": {"method": "r²SCAN+rVV10", "program": "dft", "energy_above_hull_meV_per_atom": 0, "magnetic_order": "none"}, "notes_on_the_results": {"notes": ["Every transition is moved up by 0.83 eV, which makes the least direct gap 2.89 eV, as in HSE06. That is also its band gap.", "The transition across r²SCAN+rVV10's least direct gap, at Γ, is forbidden or nearly so: its Kane energy 2|p|²/m is under 0.01 eV. The first transition at that point whose mean Kane energy is 1 eV or more lies 0.29 eV higher.", "Up to 10 eV, the mean ε₂, smoothed by 0.1 eV, has peaks of 1.4 at 4.0 eV, 3.1 at 5.8 eV and 4.0 at 9.1 eV.", "Sunlight (AM1.5G) offers 2.5 mA/cm² above the band gap of 2.89 eV, of which a film 500 nm thick on a mirror, with no reflection at its front, absorbs 1.1. With only the radiative loss of a perfect absorber with that gap, a film's efficiency would be 2.7%."]}, "run_times": {"this_property": ["HSE06 single point (10 atoms, 4×4×4 k-mesh): 10 s on 16 vCPUs (AMD EPYC).", "r²SCAN+rVV10 single point with independent-particle optics (10 atoms, 4×4×4 k-mesh, 88 bands, k·p interpolation between the k-points): 14 s on 4 vCPUs (AMD EPYC).", "r²SCAN+rVV10 single point with independent-particle optics (10 atoms, 4×4×4 k-mesh, 1 k-point for the optics, 19 empty bands): 9 s on 4 vCPUs (AMD EPYC).", "Together these used 4.2 vCPU-minutes."]}}